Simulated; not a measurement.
{"formula": "CsRb2Mo3F12", "space_group": "R-3m", "property": "relaxed structure and formation energy", "method": {"name": "r²SCAN+U (U = 2.7 eV on Mo)", "program": "dft", "known_error": "On oxides and halides with a U in our tests, it missed measured formation enthalpies by 0.03 eV per atom and volumes by 1% on average. Its competing phases and elements may have used any of our builds. Put on one zero, their energies agreed within 0.13 meV per atom in nine of ten, but about one magnetic run in fifty ended in another state."}, "notes": ["The hull is built from a list of measured and predicted phases of these elements, in the same method. Most of those were relaxed by a learned potential and then loosely by DFT, which in a few left the potential's cell as it was.", "The energies of the metals with a U, and of O₂, F₂ and Cl₂, each have a shift that is fitted to measured formation enthalpies.", "In our tests on fluorides of Cr and Co, the method favoured the metal's higher valence by about 0.2 eV per metal atom, which bears on the energy above the hull.", "A label such as F1 counts that element's sites, in the structure's order.", "The formation energy is relative to bcc Cs, bcc Rb, Mo's fitted energy and F₂'s fitted energy.", "Our list of phases has no other structure of this formula, so none was compared.", "The gap in r²SCAN+U may be too narrow, but a U on Mo or W can also open a gap in a crystal that is really a metal.", "r²SCAN+U can choose the wrong magnetic order, or give one to a crystal that really has none."], "caution": "Some of these results are doubtful; see the notes after them.", "structure": {"cell": {"a": 7.795, "c": 19.344}, "sites": [["Cs", "3a", 0, 0, 0], ["Rb", "6c", 0, 0, 0.3728], ["Mo", "9d", 0.5, 0, 0.5], ["F", "18h", 0.1307, 0.8693, 0.145], ["F", "18h", 0.1351, 0.8649, 0.7312]], "relaxed_in": "r²SCAN+U (U = 2.7 eV on Mo)", "before_relaxation": {"source": "a calculated one from the Alexandria database", "space_group": "R-3m", "cell": {"a": 8.009, "c": 19.816}, "sites": [["Cs", "3a", 0, 0, 0], ["Rb", "6c", 0, 0, 0.3665], ["Mo", "9d", 0.5, 0, 0.5], ["F", "18h", 0.1282, 0.8718, 0.1477], ["F", "18h", 0.1389, 0.8611, 0.7311]]}}, "values": {"formation_energy_eV_per_atom": -2.893, "energy_above_hull_meV_per_atom": 28, "band_gap_eV": 3.82, "gap_is_direct": false, "least_direct_gap_eV": 3.83, "density_g_per_cm3": 4.01, "volume_Å3_per_atom": 18.85, "magnetic_order": "ferromagnetic", "kind_of_order_is_decided_in_this_method": false, "net_moment_μB_per_formula_unit": 9.0, "dimensions_of_bonding": 3, "is_polar": false, "nearest_neighbours_Å": {"Mo–F": 2.02, "Rb–F": 2.72, "Cs–F": 2.95}, "neighbours": {"Cs": "12 F (6 at 2.95 and 6 at 3.31 Å)", "Rb": "6 F (3 at 2.72 and 3 at 3.41 Å) [distorted RbF₆ trigonal prism; 9 more F at 3.95 to 3.97 Å]", "Mo": "6 F (2 at 2.02 and 4 at 2.09 Å) [MoF₆ octahedron, angles 86 to 94°]", "F1": "2 Mo at 2.09 Å (137° apart), 1 Cs at 3.31 Å and 1 Rb at 3.41 Å", "F2": "1 Mo at 2.02 Å, 1 Rb at 2.72 Å and 1 Cs at 2.95 Å"}, "shortest_distances_of_other_pairs_Å": {"Mo–Mo": 3.9, "Cs–Mo": 3.93}, "lowest_mixture_of_other_formulas": [{"formula": "Rb2MoF5", "space_group": "Pnma", "share_of_atoms": 0.444, "formation_energy_eV_per_atom": -2.977, "structure_is_from": "Alexandria"}, {"formula": "CsMoF4", "space_group": "P2_1/c", "share_of_atoms": 0.333, "formation_energy_eV_per_atom": -2.93, "structure_is_from": "Alexandria"}, {"formula": "MoF3", "space_group": "R-3c", "share_of_atoms": 0.222, "formation_energy_eV_per_atom": -2.795, "structure_is_from": "the Materials Project"}], "energy_above_that_mixture_meV_per_atom": 28}, "notes_on_the_results": {"notes": ["DFT reaches this structure both by itself and after a learned potential has taken the relaxation's first steps. No distortion of lower symmetry was looked for, except any that an order of spins or orbitals brings, so the crystal may be unstable against one.", "The lowest orders that were compared lie within 1 meV per magnetic atom of each other, so in this method the crystal would order only below about 10 K, if at all, unless other pairs of spins couple more strongly.", "Through its 6 F, Mo shares corners with 4 Mo (Mo–F–Mo 137°). That count leaves out Cs and Rb.", "The magnetic order is undecided, since the lowest states are too close to rank with confidence.", "The gap depends on the order: in r²SCAN+U and on the same k-points, another state, with a net moment of 3.0 μB per formula unit, has a gap that is 0.18 eV narrower.", "Occupations of the d shells' natural orbitals, out of 1 for each spin, with U = 2.7 eV on Mo: Mo, majority 0.99, 0.98 × 2, 0.25, 0.21 and minority 0.22, 0.18, 0.10 × 2, 0.07.", "The band gap is indirect, from the zone-boundary point k = (0, 0, 1.5) to Γ. Both edges of the gap belong to the majority spin. The least direct gap within one spin lies at Γ. Here k is in the reciprocal axes of the conventional cell."]}, "run_times": {"relaxation_and_ground_state": ["The learned potential PET-MAD, first guess at the structure, which DFT may not use (18 atoms): 12 s on 4 vCPUs (AMD EPYC).", "r²SCAN+U single point, 8 runs: from 7 s (18 atoms, 16 k-points, light settings) to 30 s (36 atoms, 8 k-points, spin-polarised, light settings) on 4 vCPUs (Intel Xeon), summing to 2.2 min.", "r²SCAN+U single point, 6 runs (spin-polarised): from 7 s (18 atoms, 5×5×5 k-mesh) to 76 s (36 atoms, 64 k-points) on 16 vCPUs, summing to 2.4 min.", "r²SCAN+U relaxation (18 atoms, 3×3×3 k-mesh, spin-polarised, 7 steps): 16 s on 16 vCPUs (Intel Xeon).", "r²SCAN+U relaxation (18 atoms, 16 k-points, spin-polarised, 6 steps): 24 s on 4 vCPUs (Intel Xeon).", "r²SCAN+U single point with band energies, 2 runs (18 atoms, 128 k-points, spin-polarised): 16 s (bands at 11 k-points) and 20 s (bands at 39 k-points) on 16 vCPUs (Intel Xeon).", "Together these used 63 vCPU-minutes."]}}